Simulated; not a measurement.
{"formula": "Ca2Mn2O5", "space_group": "Ima2", "property": "relaxed structure and formation energy", "method": {"name": "r²SCAN+U (U = 1.7 eV on Mn)", "program": "dft", "known_error": "On oxides and halides with a U in our tests, it missed measured formation enthalpies by 0.03 eV per atom and volumes by 1% on average. Its competing phases and elements may have used any of our builds. Put on one zero, their energies agreed within 0.13 meV per atom in nine of ten, but about one magnetic run in fifty ended in another state."}, "notes": ["A learned potential took the relaxation's first steps, and DFT finished it. No distortion of lower symmetry was looked for, except any that an order of spins or orbitals brings, so the crystal may be unstable against one.", "The hull is built from a list of measured and predicted phases of these elements, in the same method. Most of those were relaxed by a learned potential and then loosely by DFT, which in a few left the potential's cell as it was.", "The energies of the metals with a U, and of O₂, F₂ and Cl₂, each have a shift that is fitted to measured formation enthalpies.", "The states at the Fermi level are averaged over about 0.1 eV.", "A label such as Mn1 counts that element's sites, in the structure's order.", "The formation energy is relative to fcc Ca, Mn's fitted energy and O₂'s fitted energy.", "The relaxed crystal is itself among the listed phases, one from the Materials Project.", "r²SCAN+U can choose the wrong magnetic order, or give one to a crystal that really has none."], "caution": "Some of these results are doubtful; see the notes after them.", "values": {"formation_energy_eV_per_atom": -2.58, "energy_above_hull_meV_per_atom": 73, "band_gap_eV": 0.0, "states_at_fermi_level_per_eV_per_atom": 0.23, "unenhanced_sommerfeld_coefficient_mJ_per_K2_per_mol_of_atoms": 0.53, "density_g_per_cm3": 4.08, "volume_Å3_per_atom": 12.22, "magnetic_order": "ferromagnetic", "kind_of_order_is_decided_in_this_method": false, "net_moment_μB_per_formula_unit": 8.0, "dimensions_of_bonding": 3, "is_polar": true, "nearest_neighbours_Å": {"Mn–O": 1.92, "Ca–O": 2.29}, "neighbours": {"Ca": "8 O at 2.29 to 2.77 Å [1 more O at 3.14 Å]", "Mn1": "6 O (4 at 1.92 and 2 at 1.98 Å) [MnO₆ octahedron]", "Mn2": "4 O (2 at 1.93, 1 at 2.00 and 1 at 2.03 Å) [MnO₄, with angles of 100, 103, 104 and 140°]", "O1": "2 Mn at 2.00 and 2.03 Å (115° apart) and 2 Ca at 2.29 Å", "O2": "2 Mn at 1.92 Å (169° apart) and 4 Ca at 2.45 to 2.58 Å", "O3": "2 Mn at 1.93 and 1.98 Å (152° apart) and 3 Ca (1 at 2.37, 1 at 2.62 and 1 at 2.77 Å)"}, "shortest_distances_of_other_pairs_Å": {"Ca–Mn": 3.09, "Ca–Ca": 3.26, "Mn–Mn": 3.4}, "lowest_mixture_of_other_formulas": [{"formula": "CaMn2O4", "space_group": "Pbcm", "share_of_atoms": 0.778, "formation_energy_eV_per_atom": -2.469}, {"formula": "CaO", "space_group": "Fm-3m", "share_of_atoms": 0.222, "formation_energy_eV_per_atom": -3.293, "structure_is_from": "the Materials Project"}], "energy_above_that_mixture_meV_per_atom": 73}, "structure": {"cell": {"a": 15.085, "b": 5.47, "c": 5.333}, "sites": [["Ca", "8c", 0.1077, 0.0201, 0], ["Mn", "4a", 0, 0, 0.4939], ["Mn", "4b", 0.25, 0.5576, 0.0386], ["O", "4b", 0.25, 0.5975, 0.4163], ["O", "8c", 0.0119, 0.7481, 0.2459], ["O", "8c", 0.1299, 0.0514, 0.4855]], "relaxed_in": "r²SCAN+U (U = 1.7 eV on Mn)", "before_relaxation": {"source": "a calculated one from the Materials Project", "space_group": "Ima2", "cell": {"a": 15.116, "b": 5.586, "c": 5.456}, "sites": [["Ca", "8c", 0.1073, 0.0208, 0], ["Mn", "4a", 0, 0, 0.4921], ["Mn", "4b", 0.25, 0.5595, 0.0356], ["O", "4b", 0.25, 0.6024, 0.4091], ["O", "8c", 0.0135, 0.747, 0.2444], ["O", "8c", 0.1312, 0.058, 0.4788]]}}, "notes_on_the_results": {"notes": ["Through its 8 O, Ca shares faces with 3 Ca and 3 Mn, edges with 2 Mn, and corners with 9 Ca and 3 Mn. Through its 6 O, Mn1 shares faces with 6 Ca, edges with 2 Ca, and corners with 6 Mn (Mn–O–Mn 152 to 169°). Through its 4 O, Mn2 shares edges with 2 Ca, and corners with 6 Ca and 4 Mn (Mn–O–Mn 115 to 152°).", "Another structure of this formula, one from the Materials Project in space group Pbam, lies 40 meV per atom below the crystal. That structure has a formation energy of −2.619 eV per atom and 11.5 Å³ per atom, and is listed with 18 atoms in its primitive cell. On its own mesh of k-points, that structure's gap is 2.2 eV in r²SCAN+U (a full calculation may find another magnetic order, and a gap that differs by about 1 eV). The Materials Project or the COD lists a sample in that space group.", "Occupations of the d shells' natural orbitals, out of 1 for each spin, with U = 1.7 eV on Mn: Mn1, majority 1.00 × 2, 0.99, 0.65, 0.62 and minority 0.24, 0.23, 0.11, 0.10 × 2; Mn2, majority 1.00, 0.99, 0.98, 0.97, 0.78 and minority 0.15, 0.10, 0.09, 0.08, 0.05.", "The electrons with a U may settle in several states, and this is the lowest that a search found in this cell.", "It has no gap, as the valence and conduction bands overlap, by at least 0.58 eV.", "The crystal comes out as a metal with its U, which suits insulators: a U favours moments, and an order of charges or orbitals that would open a gap can be missed."]}, "run_times": {"relaxation_and_ground_state": ["The learned potential PET-OMat, first guess at the structure, which DFT may not use (18 atoms): 9 s on 4 vCPUs (Intel Xeon).", "r²SCAN+U single point, 12 runs (18 atoms, spin-polarised): from 8 s (24 k-points, light settings) to 36 s (48 k-points) on 4 vCPUs (AMD EPYC), summing to 4.4 min.", "r²SCAN+U single point, 15 runs (spin-polarised): from 10 s (18 atoms, 120 k-points, light settings) to 85 s (36 atoms, 200 k-points) on 16 vCPUs, summing to 7.8 min.", "r²SCAN+U search for the lowest filling of the orbitals, 2 runs (18 atoms, 15 k-points, spin-polarised, light settings): 17 to 28 s each on 4 vCPUs (AMD EPYC).", "r²SCAN+U relaxation, 5 runs (spin-polarised): from 37 s (18 atoms, 200 k-points, 6 steps) to 2.4 min (36 atoms, 90 k-points, 11 steps) on 16 vCPUs (AMD EPYC), summing to 6.1 min.", "r²SCAN+U single point with band energies, 3 runs (18 atoms, 392 k-points, spin-polarised): from 33 s (bands at 14 k-points) to 76 s (bands at 169 k-points) on 16 vCPUs (AMD EPYC), summing to 2.5 min.", "Together these used 4.7 vCPU-hours."]}}